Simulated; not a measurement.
{"subject": "Segregation of Sn to the coincidence interface of Cu(111) with β-Si3N4(0001)", "series": ["Guests at the coincidence interface of Cu(111) with β-Si3N4(0001), in which the guest changes", "Sn at the interfaces of Cu (fcc), in which the other material or the faces that meet changes"], "method": "Plane-wave PAW r²SCAN, at a cutoff of 510 eV, with no spin–orbit coupling, zero-point energy or entropy. The periodic cell has 116 sites and one guest for every 0.50 nm² of the interface, 7.6 Å from its images. Its size is fixed, and its second interface, whose atoms are held, is 14.0 Å away across the Cu. The learned potential PET-MAD proposed forms at the interface from 20 starts. r²SCAN relaxed 5 of those forms, mostly the likeliest to be lowest. The perfect crystal, in a cell of 108 sites, was searched likewise. The starts had the guest both on sites and in holes, and an atom that it replaces goes to the perfect crystal. A guest beside a vacancy wasn't tried, and a large one may lie lower there. Nor was it tried on the sites of the Si3N4 or inside that, where it may lie lower. Relaxations ran to 0.015 eV/Å, looser than the program's default, on 6 k-points with a Gaussian smearing of 0.25 eV. Each energy is a single point on 42 k-points, at a smearing of 0.15 eV, with a search for lower electronic states, extrapolated to no smearing. In those the program solves a few k-points and interpolates to the rest, which isn't its default, and the search's trials take a coarser mesh. The other cells' meshes are about as dense. The other methods are such single points on r²SCAN's lowest structures, scaled to their own volume of Cu: PBEsol (480 eV, lengths × 0.9964) and RPBE (480 eV, lengths × 1.0269). Neighbours are an element's atoms up to 1.25 times as far as its nearest. A segregation energy is a form's energy less that of the guest's lowest form in the perfect crystal, so a negative one means that the interface binds it. Whether the guest would dissolve or precipitate isn't tested.", "known_errors": "In our tests on 6 cases at interfaces, twice the area moved the lowest segregation energy by 0.04 eV on average (8% of the mean size, and at most 0.11 eV), and the change in the work of separation by 0.07 eV on average (8% of the mean size, and at most 0.18 eV). Harder searches on other potentials found a form over 0.05 eV lower, in the bulk or at the interface, in none of 20 random cases, and on the faces in 4 of 20. None of those tests had a compound wire or SiO2. ", "lab_check": "Too few measurements could be compared to pass or fail our segregation energies at interfaces. Against the only one, a loosely measured enthalpy at Al's interface with Al₂O₃, r²SCAN bound the guest too weakly, by 57% of the measured size.", "clean_interface": {"method": "r²SCAN", "surface_cells_of_wire_and_partner": [9, 1], "angle_between_their_shortest_lattice_vectors_deg": 0.0, "wire_strain_percent": 0, "partner_principal_strains_percent": [-0.3, -0.3], "wire_thickness_A": 14.0, "partner_thickness_A": 11.8, "wire_atoms_in_a_full_layer": 9, "wire_atoms_added_at_the_interface": -3, "wires_outer_layers": [{"atoms": 6, "spacing_from_the_partners_first_layer_A": 1.36}], "pairs_across_the_interface": {"Cu-N": {"shortest_A": 2.0, "within_2.44_A": {"pairs_per_nm2": 12.0, "mean_A": 2.01}}, "Cu-Si": {"shortest_A": 2.43, "within_2.92_A": {"pairs_per_nm2": 12.0, "mean_A": 2.51}}}, "work_of_separation_J_m2": 2.74, "parted_face": "The faces keep the interface's own arrangement or number of atoms, so they aren't both perfect.", "work_of_adhesion_against_a_perfect_face_J_m2": 2.17, "work_of_parting_one_layer_within_the_wire_J_m2": 2.68, "found_by": "learned potentials' searches over translations and the number of the wire's atoms, with the lowest forms relaxed in r²SCAN. The orientation and termination were chosen, and the interface was kept sharp."}, "in_the_perfect_crystal": [{"form": "in place of Cu", "r²SCAN": {"site_without_the_guest": {"neighbours": "12 Cu at a mean 2.53 Å", "Voronoi_volume_A3": 11.4}, "guest_to_neighbours_A": {"Cu": [2.62, 2.62, 2.62, 2.62, 2.62, 2.62, 2.62, 2.62, 2.62, 2.62, 2.62, 2.62]}, "guest_Voronoi_volume_A3": 12.7, "largest_move_of_the_host_A": 0.09, "guest_Bader_charge_e": 0.35}}], "at_the_interface": [{"form": "in place of Cu, 2.8 Å from the plane (the roomiest site)", "such_places_per_nm2": 6.02, "r²SCAN": {"site_without_the_guest": {"neighbours": "10 Cu at a mean 2.51 Å", "Voronoi_volume_A3": 13.0}, "guest_to_neighbours_A": {"Cu": [2.55, 2.56, 2.58, 2.58, 2.58, 2.62, 2.65, 2.72, 2.72, 2.74], "N": [3.39, 3.73]}, "guest_Voronoi_volume_A3": 14.7, "largest_move_of_the_host_A": 0.19, "guest_Bader_charge_e": 0.38, "segregation_energy_eV": -0.43}}, {"form": "in place of Cu, 2.7 Å from the plane", "such_places_per_nm2": 6.02, "r²SCAN": {"site_without_the_guest": {"neighbours": "11 Cu at a mean 2.53 Å", "Voronoi_volume_A3": 12.3}, "guest_to_neighbours_A": {"Cu": [2.5, 2.54, 2.55, 2.59, 2.61, 2.65, 2.66, 2.67, 2.69, 2.69, 2.74]}, "guest_Voronoi_volume_A3": 13.6, "largest_move_of_the_host_A": 0.2, "guest_Bader_charge_e": 0.35, "segregation_energy_eV": -0.15}}, {"form": "in place of Cu, 2.7 Å from the plane (the tightest site)", "such_places_per_nm2": 6.02, "r²SCAN": {"site_without_the_guest": {"neighbours": "12 Cu at a mean 2.53 Å", "Voronoi_volume_A3": 11.4}, "guest_to_neighbours_A": {"Cu": [2.56, 2.57, 2.59, 2.59, 2.6, 2.6, 2.6, 2.62, 2.63, 2.63, 2.64, 2.64]}, "guest_Voronoi_volume_A3": 12.5, "largest_move_of_the_host_A": 0.13, "guest_Bader_charge_e": 0.3, "segregation_energy_eV": 0.03}}, {"form": "in place of Cu, 0.7 Å from the plane", "such_places_per_nm2": 6.02, "r²SCAN": {"site_without_the_guest": {"neighbours": "1 N at a mean 2.00 Å, 7 Cu at a mean 2.52 Å and 2 Si at a mean 2.69 Å", "Voronoi_volume_A3": 12.2}, "guest_to_neighbours_A": {"N": [2.17], "Cu": [2.54, 2.55, 2.56, 2.62, 2.62, 2.63, 2.66], "Si": [2.57, 3.11]}, "guest_Voronoi_volume_A3": 13.7, "largest_move_of_the_host_A": 0.26, "guest_Bader_charge_e": 0.58, "segregation_energy_eV": 0.08}}, {"form": "in place of Cu, 0.7 Å from the plane", "such_places_per_nm2": 6.02, "r²SCAN": {"site_without_the_guest": {"neighbours": "1 N at a mean 2.01 Å, 7 Cu at a mean 2.57 Å and 3 Si at a mean 2.94 Å", "Voronoi_volume_A3": 12.8}, "guest_to_neighbours_A": {"N": [2.18], "Cu": [2.53, 2.54, 2.56, 2.62, 2.66, 2.74, 2.78], "Si": [2.78, 3.19, 3.29]}, "guest_Voronoi_volume_A3": 14.4, "largest_move_of_the_host_A": 0.2, "guest_Bader_charge_e": 0.71, "segregation_energy_eV": 0.09}}], "lowest_form": {"segregation_energy_eV": {"r²SCAN": -0.43, "PBEsol": -0.44, "RPBE": -0.45}, "agreement": "The methods agree on the sign. In r²SCAN, PBEsol and RPBE the interface binds the guest. They span 0.02 eV, or 4% of the largest."}, "cohesion": {"method": "The cell is parted between its two materials by 13 Å of vacuum, with a dipole correction, and relaxed. The change in the work of separation is the guest's energy on the faces less that in its lowest form at the interface (Rice and Wang's measure), so a positive one strengthens it and a negative one embrittles it. This is ideal brittle parting, with no plasticity, and it matters only as far as the guest gathers there. r²SCAN relaxed 5 of the potential's forms on the faces. Some places that would also draw an added Cu atom out of the perfect crystal aren't counted for an added guest. The two materials stay joined at the cell's second interface.", "lab_check": "This sort missed its lab check, of the sign of a guest's effect on adhesion. With the guest in the lowest form that counted on either face, r²SCAN (in some cases r²SCAN+rVV10) had the right sign in 12 of 13 cases where it lowers a measured adhesion, and in 6 of 11 where it raises one (3 of 11 before we found values on oxides' faces unsound, and stopped counting them). With the guest kept on the wire's face those were 9 of 13 and 9 of 11. Most of the measurements are loose, and a bare face can be far more reactive than a real one.", "doubts": ["Some of these results are doubtful; see the notes after them."], "with_the_guest_on_the_face_of_the_wire": {"form": "in place of Cu, 0.4 Å beyond the outermost plane of the face of Cu", "r²SCAN": {"site_without_the_guest": {"neighbours": "7 Cu at a mean 2.49 Å"}, "guest_off_that_site_A": 0.43, "guest_to_neighbours_A": {"Cu": [2.6, 2.61, 2.61, 2.62, 2.78, 2.8, 2.84]}, "largest_move_of_the_host_A": 0.08, "guest_Bader_charge_e": 0.18, "change_in_work_function_eV": 0.19, "segregation_energy_eV": -1.66}, "change_in_work_of_separation_eV_per_guest": {"r²SCAN": -1.23, "PBEsol": -1.15, "RPBE": -0.83}}, "with_the_guest_on_the_face_of_the_other_material": {"form": "added, 1.1 Å beyond the outermost plane of the face of Si3N4", "r²SCAN": {"guest_to_neighbours_A": {"N": [2.26, 2.32], "Si": [2.73, 2.92]}, "largest_move_of_the_host_A": 0.72, "guest_Bader_charge_e": 0.89, "change_in_work_function_eV": -0.93}}, "notes_on_the_results": {"doubts": ["Relaxed again without the guest, the host of the form on the Si3N4 ends in another form, 0.19 eV below the clean parted cell in r²SCAN. The guest's energies there count from that host. If it takes that form only once the guest has gone, they're too high by as much.", "The clean Cu parts more easily within itself, so this isn't where the joint would break, and its own atoms may also gain by staying on the other face.", "So its faces are metastable, and the value of a guest that disturbs them is unsure by up to about 0.7 eV.", "The bare Si3N4 is rough and soft. "]}}, "structure": {"about": "The lowest form at the interface, relaxed in r²SCAN, in Å, from the guest outwards. The interface is normal to z.", "cell": [[7.585, 0.0, 0.0], [-3.792, 6.569, 0.0], [0.0, 0.0, 25.863]], "atoms": "Sn 0.00 0.00 0.00; Cu -2.54 0.01 -0.26; Cu -1.24 2.22 -0.26; Cu -1.24 -2.25 -0.17; Cu 1.34 2.20 -0.15; Cu 1.44 -0.79 1.99; Cu 1.37 -2.23 -0.17; Cu 2.64 -0.03 -0.16; Cu 0.07 -1.49 -2.28; Cu -1.23 0.73 -2.32; Cu 1.34 0.72 -2.27; N -1.12 0.68 3.13; Cu 0.04 -2.83 1.88; Si -0.86 -1.05 3.27; Cu -2.47 -1.49 -2.26; Cu 2.82 1.43 1.88; Cu 0.07 2.91 -2.27; Si 0.23 1.80 3.25; N 1.58 0.71 3.30; Cu 2.60 -1.48 -2.28; Cu -3.72 2.18 -0.17; Cu 3.84 -2.21 -0.16; N -2.48 -1.65 3.30; Cu -3.75 0.72 -2.28; Cu -2.48 2.91 -2.27; Si -2.76 1.30 3.25; Cu 2.65 -3.07 1.87; Cu 4.03 -0.72 1.87; Cu -1.19 -0.75 -4.33; Cu 0.07 1.44 -4.33; Cu 1.33 -0.75 -4.34; N -0.11 -1.53 4.77; N -2.50 3.02 3.29; Cu -2.46 1.44 -4.34; Cu 0.07 -2.94 -4.32; Cu 2.60 1.45 -4.33; Si 2.44 0.22 4.72; N 0.26 2.68 4.76; Si 1.28 -2.56 4.71; N 2.65 -1.50 4.62; Cu 2.60 -2.95 -4.33; Cu 3.87 -0.74 -4.34; N -3.55 0.90 4.76; Cu -5.00 2.90 -2.26; Cu 5.10 -3.08 1.89; N -1.13 0.69 6.15; Si -0.94 -1.03 6.19; Cu 0.07 -0.02 -6.42; Si 0.25 1.72 6.19; N 1.65 0.70 6.19; Si 4.25 -2.17 4.71; Cu -1.17 -2.21 -6.36; Cu -2.42 -0.02 -6.41; Cu -1.17 2.14 -6.41; Cu 1.34 2.17 -6.37; Cu 1.35 -2.22 -6.38; Cu 2.61 -0.02 -6.38; Si -2.72 1.37 6.19; N -2.53 -1.72 6.19; Cu 5.13 -2.94 -4.32; N -2.53 3.09 6.19; Cu -3.70 2.16 -6.37; Cu 3.89 -2.22 -6.38; N -0.14 -1.52 7.65; Si 2.45 0.21 7.64; N 0.27 2.66 7.64; Si 1.27 -2.53 7.63; N 2.65 -1.50 7.62; N -3.55 0.92 7.64; Cu 1.33 0.73 -8.42; Cu 0.10 -1.48 -8.44; Cu -1.16 0.69 -8.71; Cu -2.38 -1.48 -8.42; Cu 0.09 2.87 -8.44; Cu 2.63 -1.49 -8.40; Si 4.23 -2.19 7.63; N -1.14 0.69 9.10; Si -0.94 -1.03 9.10; Cu -2.43 2.83 -8.42; Cu -3.67 0.69 -8.44; N 1.64 0.70 9.09; Si 0.24 1.72 9.10; N -2.52 -1.73 9.09; Si -2.73 1.37 9.10; N -2.55 3.09 9.09; Cu -4.95 2.88 -8.38; Cu 1.38 -0.65 -10.41; N -0.14 -1.51 10.55; Cu 2.59 1.44 -10.39; Si 2.45 0.22 10.54; Cu 0.12 -3.02 -10.39; Cu -1.08 -0.84 -10.77; Cu 0.14 1.51 -10.77; N 0.26 2.66 10.55; Si 1.26 -2.53 10.53; N 2.65 -1.50 10.55; Cu 2.54 -3.02 -10.41; Cu -2.51 1.40 -10.77; N -3.55 0.92 10.55; Cu 4.01 -0.83 -10.41; Si 4.23 -2.19 10.53; Cu 5.22 -2.93 -10.39; N 1.62 0.70 11.98; Si -0.94 -1.02 12.03; N -1.15 0.69 12.06; Si 0.23 1.73 12.03; N -2.52 -1.72 11.98; Si -2.74 1.36 12.03; N -0.13 -1.51 -12.41; N -2.55 3.08 11.98; Si 2.45 0.25 -12.44; N 0.25 2.67 -12.41; Si 1.22 -2.55 -12.44; N 2.64 -1.50 -12.44; N -3.57 0.91 -12.41; Si 4.26 -2.21 -12.44"}, "run_times": ["relaxations with the learned potential PET-MAD, which propose the guest's sites, 3 runs (108 to 116 atoms): 125 to 346 s each on 16 vCPUs (AMD EPYC).", "r²SCAN relaxation, 19 runs (108 to 117 atoms): 95 to 696 s each on 8 vCPUs (AMD EPYC, AMD EPYC 9755, Intel Xeon).", "r²SCAN single point, with a search for lower electronic states, in the DFT code, 3 runs (108 to 116 atoms): 29 to 62 s each on one H200.", "r²SCAN single point, with a search for lower electronic states, in the DFT code, 9 runs (108 to 116 atoms): 397 to 1,214 s each on 16 vCPUs (AMD EPYC, Intel Xeon).", "PBEsol stresses of the perfect crystal, for its lattice, in the DFT code (1 atoms): 4 s on 16 vCPUs (AMD EPYC).", "PBEsol single point, with a search for lower electronic states, in the DFT code, 4 runs (108 to 116 atoms): 389 to 542 s each on 16 vCPUs (AMD EPYC).", "PBEsol single point, with a search for lower electronic states, in the DFT code, 2 runs (108 to 116 atoms): 22 to 25 s each on one H200.", "RPBE stresses of the perfect crystal, for its lattice, in the DFT code (1 atoms): 5 s on 16 vCPUs (AMD EPYC).", "RPBE single point, with a search for lower electronic states, in the DFT code, 3 runs (108 to 116 atoms): 431 to 599 s each on 16 vCPUs (AMD EPYC).", "RPBE single point, with a search for lower electronic states, in the DFT code, 3 runs (108 to 117 atoms): 29 to 30 s each on one H100.", "RPBE single point, with a search for lower electronic states, in the DFT code, 3 runs (116 atoms): 24 to 31 s each on one H200.", "r²SCAN single point, with a search for lower electronic states, in the DFT code, 2 runs (116 to 117 atoms): 43 to 53 s each on one H100.", "PBEsol single point, with a search for lower electronic states, in the DFT code, 3 runs (116 to 117 atoms): 27 to 34 s each on one H100."]}